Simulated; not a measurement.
{"formula": "Sc3Rh5B2", "space_group": "P4/mbm", "property": "electron–phonon coupling and superconductivity", "method": {"name": "Harmonic phonons and their coupling to the electrons by linear response in r²SCAN, without spin–orbit coupling, and then the isotropic Eliashberg equations, with an assumed μ* of 0.13, the conventional value (arXiv:cond-mat/9604124), which we take at the phonons' root mean square energy", "program": "dft", "known_error": "In our tests on 39 superconductors it gave 0.3 to 5.5 times the measured transition temperature, and typically 1.3 times, on 20 its λ was typically 1.5 times the value inferred from experiment, and a few metals that hardly superconduct, or don't, got transitions of up to 12 K."}, "notes": ["The mesh of phonons stands for a supercell 11 Å wide. The electrons' smearing of 0.4 eV, with which the phonons were calculated, can hide a weak charge-density wave. For the sums over the Fermi surface, the phonons and their coupling were interpolated onto a much denser mesh.", "A transition temperature of zero means that none was found down to 0.1 K."], "values": {"electron_phonon_coupling_lambda": 0.23, "lambda_by_the_element_that_moves": {"Sc": 0.06, "Rh": 0.13, "B": 0.05}, "three_lowest_branches_share_of_lambda_percent": 13, "most_strongly_coupled_share_of_the_zone_that_gives_half_of_lambda_percent": 32, "superconducting_temperature_K": 0.0, "superconducting_temperature_at_other_mu_star_K": {"0.10": 0, "0.16": 0}, "superconducting_temperature_anisotropic_K": 0.0, "sommerfeld_coefficient_with_phonon_enhancement_mJ_per_K2_per_mol_of_formula_units": 11, "states_of_both_spins_at_fermi_level_per_eV_per_atom": 0.37, "plasma_energy_eV": 3.7, "root_mean_square_fermi_speed_1e6_m_per_s": 0.45, "coupling_weighted_logarithmic_mean_phonon_energy_meV": 23, "coupling_weighted_root_mean_square_phonon_energy_meV": 32, "lambda_times_mean_square_phonon_energy_meV2": 240, "phonon_energy_below_which_half_of_lambda_lies_meV": 21, "highest_phonon_energy_meV": 78}, "structure": {"cell": {"a": 9.447, "c": 3.091}, "sites": [["Sc", "2a", 0, 0, 0], ["Sc", "4g", 0.1747, 0.6747, 0], ["Rh", "2c", 0, 0.5, 0.5], ["Rh", "8j", 0.0714, 0.2231, 0.5], ["B", "4g", 0.3772, 0.8772, 0]], "relaxed_in": "r²SCAN", "starting_structure": "a measured one from the Crystallography Open Database"}, "ground_state": {"method": "r²SCAN", "program": "dft", "energy_above_hull_meV_per_atom": 0, "magnetic_order": "none"}, "notes_on_the_results": {"notes": ["With an eighth of the points on the mesh for the Fermi surface, λ comes out 1% higher. The full mesh's density of states is within 3% of the converged one. The phonons' own mesh wasn't refined. At q = (0.5, 0, 0), q = (0.5, 0, 0.5), q = (0.5, 0.5, 0) and q = (0.5, 0.5, 0.5) in the reciprocal axes of the cell that is given, where a distortion would double the primitive cell, the phonons are merely interpolated, so an instability there could be missed."]}, "run_times": {"this_property": ["r²SCAN single point (20 atoms, 32 k-points): 12 s on 4 vCPUs (Intel Xeon).", "r²SCAN single point (20 atoms, 324 k-points): 16 s on 16 vCPUs (Intel Xeon).", "r²SCAN relaxation (20 atoms, 144 k-points, 4 steps): 8 s on 16 vCPUs (Intel Xeon).", "r²SCAN DFPT electron–phonon coupling with its ground state, Boltzmann resistivity and Eliashberg equations (20 atoms, 108 k-points, 4-point q-mesh, 2,048-point fine k- and q-mesh): 94 min on 60 vCPUs (Intel Xeon).", "Together these used 94 vCPU-hours."]}}